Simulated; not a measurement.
{"formula": "Sr2CoSi2O7", "space_group": "P-42_1m", "property": "surface energy and band edges", "of": {"face": "(1 0 1)", "termination": "O (out of 3 O), with Sr at 0.29 Å, 2 O (out of 3 O) at 1.23 Å and Si at 1.35 Å beneath it as cut"}, "method": {"name": "r²SCAN+U (U = 2.3 eV on Co) on a slab", "program": "dft", "known_error": "Magnets with a gap are untested, and on ten faces of other crystals ionisation energies were on average 0.8 eV too low in r²SCAN and 0.4 eV off in HSE06, and up to 1.7 and 1.1 too low. No slab in those tests had a U."}, "notes": ["The slab was started in the crystal's magnetic order, and no other was tried at the face.", "The band edges are the crystal's own, and leave out the face's states in the gap.", "The moments are sizes, for each element's outermost atoms, however deep those lie. Each is within a sphere whose radius is about 0.4 of its atom's shortest bond, so a change in that bond at the face changes the value by that alone.", "The cut isn't flat, but goes round some atoms.", "The cut breaks 18.2 Sr–O (2.56 to 2.77 Å) and 2.6 Co–O (1.96 Å) bonds per nm², for the two new faces together.", "The slab is bare and stoichiometric. A learned potential (PET-OMat) chose its cut and starting positions, from which r²SCAN+U relaxed it, with its middle held. A reconstruction may have been missed.", "The remaining notes are on the crystal's structure and ground state.", "In our tests on oxides, the gap in r²SCAN with a U missed measured ones by 0.5 eV on average, and was about as often too wide as too narrow.", "r²SCAN+U can choose the wrong magnetic order, or give one to a crystal that really has none."], "caution": "Some of these results are doubtful; see the notes after them.", "values": {"surface_energy_J_per_m2": 0.99, "ionisation_energy_eV": 4.85, "electron_affinity_eV": 1.17, "gap_at_face_eV": 3.08, "empty_surface_states_below_conduction_bottom_eV": 0.6, "tensile_surface_stress_averaged_over_directions_N_per_m": 0.1, "outer_atoms_move_out_from_slab_middle_A": {"O": -0.1}, "moment_within_spheres_of_topmost_atoms_μB": {"Co": 2.43}, "their_moment_within_spheres_in_the_crystal_μB": {"Co": 2.51}}, "structure": {"cell": {"a": 8.036, "c": 5.165}, "sites": [["Sr", "4e", 0.1658, 0.6658, 0.4934], ["Co", "2a", 0, 0, 0], ["Si", "4e", 0.3618, 0.8618, 0.0548], ["O", "2c", 0, 0.5, 0.8381], ["O", "4e", 0.3602, 0.8602, 0.7449], ["O", "8f", 0.0795, 0.1917, 0.7991]], "relaxed_in": "r²SCAN+U (U = 2.3 eV on Co)", "starting_structure": "a calculated one from the Materials Project", "slab": {"atoms": 120, "thickness_A": 21.7, "surface_cell": {"a": 8.04, "b": 9.55, "gamma": 90.0}}}, "ground_state": {"method": "r²SCAN+U", "program": "dft", "energy_above_hull_meV_per_atom": 0, "magnetic_order": "antiferromagnetic"}, "notes_on_the_results": {"notes": ["A calculation of the band edges in HSE06 failed.", "In the slab's middle, the orbitals that have a U started from the crystal's own filling. Near its faces they went on from a thinner slab's, which had started from that too. The free atoms were slightly shaken. Some or all of the outer Co ions ended in another filling than the crystal's. The outer ions' other fillings weren't searched, and one may lie lower."]}, "run_times": {"this_property": ["The learned potential PET-OMat, first guess at the structure, which DFT may not use (24 atoms): 12 s on 4 vCPUs (AMD EPYC).", "The learned potential PET-OMat, screening and relaxations of candidate slabs, 4 runs: from 4.5 min (at most 96 atoms, 1 face) to 12 min (at most 96 atoms, 8 faces) on 16 vCPUs (AMD EPYC), summing to 34 min.", "r²SCAN+U relaxation in a fixed cell, 12 runs (spin-polarised): from 30 s (24 atoms, 54 k-points, 5 steps) to 6.9 min (120 atoms, 4 k-points, cell with vacuum, 7 steps) on 16 vCPUs (AMD EPYC), summing to 38 min.", "r²SCAN+U single point, 15 runs (spin-polarised): from 16 s (24 atoms, 54 k-points) to 3.5 min (120 atoms, 9 k-points, cell with vacuum) on 16 vCPUs (AMD EPYC), summing to 21 min.", "r²SCAN+U single point, 2 runs (24 atoms, spin-polarised): 38 s (36 k-points) and 55 s (40 k-points) on 4 vCPUs (AMD EPYC).", "r²SCAN+U single point with band energies, 4 runs (spin-polarised, cell with vacuum): from 2.8 min (72 atoms, 8 k-points, bands at 22 k-points) to 9.8 min (144 atoms, 4 k-points, bands at 14 k-points) on 16 vCPUs (AMD EPYC), summing to 23 min.", "r²SCAN+U single point with band energies, 2 runs (24 atoms, bands at 1 k-point, spin-polarised): 19 s (16 k-points) and 30 s (36 k-points) on 4 vCPUs (AMD EPYC).", "HSE06 single point (24 atoms, 16 k-points, spin-polarised): 33 s on 16 vCPUs (AMD EPYC).", "HSE06 single point, unfinished (72 atoms, 4 k-points, spin-polarised, cell with vacuum): 5.0 h on 32 vCPUs (AMD EPYC).", "HSE06 single point, 2 runs (48 atoms, 6 k-points, spin-polarised, cell with vacuum): 65 min to 1.7 h each on 16 vCPUs (AMD EPYC).", "HSE06 single point, out of memory (96 atoms, 4 k-points, spin-polarised, cell with vacuum): 16 s on 32 vCPUs (AMD EPYC).", "Together these used 236 vCPU-hours.", "These runs were for 4 cuts of its faces together."]}}